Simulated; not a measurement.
{"formula": "SrLa3Ru", "space_group": "Cmmm", "property": "Mössbauer parameters", "of": {"nucleus": "99Ru"}, "method": {"name": "r²SCAN", "program": "dft", "known_error": "In our tests its isomer shifts missed 11 measured ones by 0.06 mm/s on average, of a range of 1.9."}, "notes": ["The parameters are for atoms at rest. Velocities are for the γ ray of 89.4 keV. The coupling is eQVzz, for the excited level's tabulated quadrupole moment Q of +231 mb (Stone, IAEA, INDC(NDS)-0833, 2021).", "The isomer shift is against Ru metal, from the density at the nucleus by a straight line that is fitted to the measured shifts of 11 sites. Four of those are complex ions, which we calculated in salts of our own choice. We haven't compared this nucleus's calculated couplings with measured ones."], "values": {"sites": {"Ru": {"isomer_shift_mm_per_s": 0.31, "quadrupole_coupling_mm_per_s": 0.09, "Vzz_1e21_V_per_m2": 1.16, "asymmetry": 0.17, "Vzz_axis": "along a"}}}, "structure": {"cell": {"a": 8.21, "b": 16.23, "c": 5.706}, "sites": [["Sr", "4i", 0, 0.1253, 0], ["La", "4f", 0.25, 0.25, 0.5], ["La", "4h", 0.2702, 0, 0.5], ["La", "4i", 0, 0.3738, 0], ["Ru", "4j", 0, 0.3598, 0.5]], "relaxed_in": "r²SCAN", "starting_structure": "a calculated one from the Alexandria database"}, "ground_state": {"method": "r²SCAN", "program": "dft", "energy_above_hull_meV_per_atom": 55, "magnetic_order": "none"}, "notes_on_the_results": {"notes": ["By Löwdin's projections, Ru's d orbitals hold 7.54 electrons, and dxy + dx²−y² − (dxz + dyz)/2 − dz² is +0.01, with z along the axis of Vzz. These counts move charge from anions to cations, so they compare only between sites with like neighbours, and to about 0.03 electron. A positive imbalance makes Vzz more positive, but uneven p orbitals, which aren't counted, often outweigh it."]}, "run_times": {"this_property": ["r²SCAN single point with electric field gradients, 2 runs (10 atoms): 23 s (504 k-points) and 38 s (1,080 k-points) on 16 vCPUs (AMD EPYC).", "r²SCAN single point (10 atoms, 240 k-points): 51 s on 4 vCPUs (AMD EPYC).", "Together these used 20 vCPU-minutes."]}}